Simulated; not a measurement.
{"formula": "TlEr2Cu3S5", "space_group": "Cmcm", "property": "infrared spectrum", "method": {"name": "r²SCAN, from the harmonic vibrations at Γ and the Born charges", "program": "our DFT code", "known_error": "In our tests of r²SCAN on 200 measured infrared and Raman lines of 41 crystals, half of the frequencies were within 1.6% and nine in ten within 7%, soft ones worst, but no intensity was compared with a measurement; none of those tests used our PAW files with 4f in the core."}, "notes": ["By symmetry, the optical modes are 11Ag + 7B1g + 4B2g + 11B3g, seen in Raman spectra alone; 10B1u + 10B2u + 6B3u, seen in infrared spectra alone; and 4Au, seen in neither.", "Only a few kinds of bond are examined in naming a mode's motion, so it may also stretch others.", "The lines are at their harmonic, transverse frequencies. Stability away from Γ wasn't calculated. Intensities are areas, averaged over directions and for a mole of the formula as it's written. A relative one has the largest as 100, and is null where symmetry forbids the line. Brackets give the direction of the field that is absorbed. Only the main shares of the kinetic energy are given.", "The values leave out spin–orbit coupling.", "The remaining notes are on the crystal's structure and ground state.", "Er is calculated as trivalent, with its 4f electrons held in the core, so their moment and levels are left out. Its PAW file is pslibrary's, regenerated with an added f projector that was set by agreement with VASP.", "r²SCAN puts Cu's and Ag's filled d levels too high, so such a compound's gap is typically 0.6 to 1.1 eV too narrow, and can close.", "The ground state's values with spin–orbit coupling are our DFT code's without it, plus the changes that VASP finds in r²SCAN, since our DFT code can't add it with our PAW files that hold 4f electrons in the core."], "values": {"infrared_active_lines": 26, "strongest_line_cm-1": 210, "its_intensity_km_per_mol": 867, "total_intensity_km_per_mol": 3535, "highest_polar_longitudinal_frequency_cm-1": 351, "lines": [{"frequency_cm-1": 26, "symmetry": "B1g", "relative_intensity": null, "raman_active": true, "kinetic_energy": "Tl 98%"}, {"frequency_cm-1": 31, "symmetry": "B3u (∥ a)", "relative_intensity": 1, "raman_active": false, "kinetic_energy": "Tl 77%"}, {"frequency_cm-1": 34, "symmetry": "B1u (∥ c)", "relative_intensity": 0, "raman_active": false, "kinetic_energy": "Er 48%, Cu 26%, S 18%"}, {"frequency_cm-1": 34, "symmetry": "Ag", "relative_intensity": null, "raman_active": true, "kinetic_energy": "Tl 87%"}, {"frequency_cm-1": 37, "symmetry": "Au", "relative_intensity": null, "raman_active": false, "kinetic_energy": "Er 60%, Cu 21%, S 19%"}, {"frequency_cm-1": 44, "symmetry": "B2u (∥ b)", "relative_intensity": 4, "raman_active": false, "kinetic_energy": "Tl 73%"}, {"frequency_cm-1": 45, "symmetry": "B3g", "relative_intensity": null, "raman_active": true, "kinetic_energy": "Tl 90%"}, {"frequency_cm-1": 50, "symmetry": "B1u (∥ c)", "relative_intensity": 3, "raman_active": false, "kinetic_energy": "Tl 64%, Er 16%"}, {"frequency_cm-1": 61, "symmetry": "B1g", "relative_intensity": null, "raman_active": true, "kinetic_energy": "Er 57%, Cu 24%, S 17%"}, {"frequency_cm-1": 63, "symmetry": "B2u (∥ b)", "relative_intensity": 0, "raman_active": false, "kinetic_energy": "Cu 83%"}, {"frequency_cm-1": 69, "symmetry": "B2g", "relative_intensity": null, "raman_active": true, "kinetic_energy": "Er 80%"}, {"frequency_cm-1": 71, "symmetry": "B3g", "relative_intensity": null, "raman_active": true, "kinetic_energy": "Er 53%, Cu 36%"}, {"frequency_cm-1": 72, "symmetry": "Ag", "relative_intensity": null, "raman_active": true, "kinetic_energy": "Cu 41%, Er 29%, S 18%"}, {"frequency_cm-1": 72, "symmetry": "B3g", "relative_intensity": null, "raman_active": true, "kinetic_energy": "Cu 85%"}, {"frequency_cm-1": 73, "symmetry": "B1u (∥ c)", "relative_intensity": 1, "raman_active": false, "kinetic_energy": "Cu 67%, Er 29%"}, {"frequency_cm-1": 74, "symmetry": "Ag", "relative_intensity": null, "raman_active": true, "kinetic_energy": "Cu 90%"}, {"frequency_cm-1": 80, "symmetry": "B3u (∥ a)", "relative_intensity": 3, "raman_active": false, "kinetic_energy": "Cu 69%, S 19%"}, {"frequency_cm-1": 80, "symmetry": "B2u (∥ b)", "relative_intensity": 0, "raman_active": false, "kinetic_energy": "Cu 66%, Er 26%"}, {"frequency_cm-1": 80, "symmetry": "B1u (∥ c)", "relative_intensity": 3, "raman_active": false, "kinetic_energy": "Cu 91%"}, {"frequency_cm-1": 81, "symmetry": "B1g", "relative_intensity": null, "raman_active": true, "kinetic_energy": "Cu 64%, Er 19%, S 16%"}, {"frequency_cm-1": 81, "symmetry": "B3g", "relative_intensity": null, "raman_active": true, "kinetic_energy": "Cu 69%, Er 25%"}, {"frequency_cm-1": 88, "symmetry": "Ag", "relative_intensity": null, "raman_active": true, "kinetic_energy": "Cu 60%, Er 37%"}, {"frequency_cm-1": 88, "symmetry": "B2g", "relative_intensity": null, "raman_active": true, "kinetic_energy": "Cu 82%"}, {"frequency_cm-1": 88, "symmetry": "B1g", "relative_intensity": null, "raman_active": true, "kinetic_energy": "Cu 79%"}, {"frequency_cm-1": 91, "symmetry": "B2u (∥ b)", "relative_intensity": 3, "raman_active": false, "kinetic_energy": "Er 49%, Cu 35%"}, {"frequency_cm-1": 94, "symmetry": "Au", "relative_intensity": null, "raman_active": false, "kinetic_energy": "Cu 66%, Er 27%"}, {"frequency_cm-1": 94, "symmetry": "B3u (∥ a)", "relative_intensity": 4, "raman_active": false, "kinetic_energy": "Cu 69%, Er 23%"}, {"frequency_cm-1": 101, "symmetry": "B3g", "relative_intensity": null, "raman_active": true, "kinetic_energy": "Er 77%"}, {"frequency_cm-1": 118, "symmetry": "Ag", "relative_intensity": null, "raman_active": true, "kinetic_energy": "Er 77%, S 23%"}, {"frequency_cm-1": 126, "symmetry": "B1u (∥ c)", "relative_intensity": 4, "raman_active": false, "kinetic_energy": "Cu 63%, Er 20%, S 17%"}, {"frequency_cm-1": 131, "symmetry": "B2u (∥ b)", "relative_intensity": 1, "raman_active": false, "kinetic_energy": "Cu 65%, Er 25%"}, {"frequency_cm-1": 139, "symmetry": "B3g", "relative_intensity": null, "raman_active": true, "kinetic_energy": "Cu 77%"}, {"frequency_cm-1": 139, "symmetry": "Ag", "relative_intensity": null, "raman_active": true, "kinetic_energy": "Cu 78%"}, {"frequency_cm-1": 174, "symmetry": "B1u (∥ c)", "relative_intensity": 80, "raman_active": false, "kinetic_energy": "S 68%, Er 19%", "motion": "stretches Cu–S"}, {"frequency_cm-1": 189, "symmetry": "B2u (∥ b)", "relative_intensity": 2, "raman_active": false, "kinetic_energy": "S 83%", "motion": "stretches Cu–S"}, {"frequency_cm-1": 200, "symmetry": "Ag", "relative_intensity": null, "raman_active": true, "kinetic_energy": "S 67%, Er 17%, Cu 15%", "motion": "stretches Cu–S"}, {"frequency_cm-1": 210, "symmetry": "B3u (∥ a)", "relative_intensity": 100, "raman_active": false, "kinetic_energy": "S 82%"}, {"frequency_cm-1": 212, "symmetry": "Au", "relative_intensity": null, "raman_active": false, "kinetic_energy": "S 84%"}, {"frequency_cm-1": 216, "symmetry": "B1g", "relative_intensity": null, "raman_active": true, "kinetic_energy": "S 87%"}, {"frequency_cm-1": 217, "symmetry": "B3g", "relative_intensity": null, "raman_active": true, "kinetic_energy": "S 82%", "motion": "stretches Cu–S"}, {"frequency_cm-1": 218, "symmetry": "B2g", "relative_intensity": null, "raman_active": true, "kinetic_energy": "S 89%"}, {"frequency_cm-1": 218, "symmetry": "B2u (∥ b)", "relative_intensity": 79, "raman_active": false, "kinetic_energy": "S 75%, Er 18%"}, {"frequency_cm-1": 226, "symmetry": "B1u (∥ c)", "relative_intensity": 24, "raman_active": false, "kinetic_energy": "S 81%, Er 18%"}, {"frequency_cm-1": 232, "symmetry": "Ag", "relative_intensity": null, "raman_active": true, "kinetic_energy": "S 87%", "motion": "stretches Cu–S"}, {"frequency_cm-1": 236, "symmetry": "B3g", "relative_intensity": null, "raman_active": true, "kinetic_energy": "S 89%"}, {"frequency_cm-1": 238, "symmetry": "Ag", "relative_intensity": null, "raman_active": true, "kinetic_energy": "S 91%", "motion": "stretches Cu–S"}, {"frequency_cm-1": 246, "symmetry": "B2u (∥ b)", "relative_intensity": 11, "raman_active": false, "kinetic_energy": "S 90%", "motion": "stretches Cu–S"}, {"frequency_cm-1": 250, "symmetry": "B1g", "relative_intensity": null, "raman_active": true, "kinetic_energy": "S 80%, Cu 20%", "motion": "stretches Cu–S"}, {"frequency_cm-1": 250, "symmetry": "B3u (∥ a)", "relative_intensity": 4, "raman_active": false, "kinetic_energy": "S 80%, Cu 20%", "motion": "stretches Cu–S"}, {"frequency_cm-1": 259, "symmetry": "B1u (∥ c)", "relative_intensity": 23, "raman_active": false, "kinetic_energy": "S 91%", "motion": "stretches Cu–S"}, {"frequency_cm-1": 259, "symmetry": "B3g", "relative_intensity": null, "raman_active": true, "kinetic_energy": "S 97%"}, {"frequency_cm-1": 264, "symmetry": "Ag", "relative_intensity": null, "raman_active": true, "kinetic_energy": "S 98%"}, {"frequency_cm-1": 272, "symmetry": "Au", "relative_intensity": null, "raman_active": false, "kinetic_energy": "S 90%", "motion": "stretches Cu–S"}, {"frequency_cm-1": 272, "symmetry": "B3u (∥ a)", "relative_intensity": 18, "raman_active": false, "kinetic_energy": "S 90%", "motion": "stretches Cu–S"}, {"frequency_cm-1": 275, "symmetry": "B2g", "relative_intensity": null, "raman_active": true, "kinetic_energy": "S 90%", "motion": "stretches Cu–S"}, {"frequency_cm-1": 276, "symmetry": "B1g", "relative_intensity": null, "raman_active": true, "kinetic_energy": "S 90%", "motion": "stretches Cu–S"}, {"frequency_cm-1": 280, "symmetry": "B2u (∥ b)", "relative_intensity": 5, "raman_active": false, "kinetic_energy": "S 88%"}, {"frequency_cm-1": 291, "symmetry": "B1u (∥ c)", "relative_intensity": 13, "raman_active": false, "kinetic_energy": "S 97%"}, {"frequency_cm-1": 305, "symmetry": "B3g", "relative_intensity": null, "raman_active": true, "kinetic_energy": "S 96%", "motion": "stretches Cu–S"}, {"frequency_cm-1": 311, "symmetry": "B2u (∥ b)", "relative_intensity": 5, "raman_active": false, "kinetic_energy": "S 98%", "motion": "stretches Cu–S"}, {"frequency_cm-1": 315, "symmetry": "Ag", "relative_intensity": null, "raman_active": true, "kinetic_energy": "S 97%", "motion": "stretches Cu–S"}, {"frequency_cm-1": 341, "symmetry": "B1u (∥ c)", "relative_intensity": 16, "raman_active": false, "kinetic_energy": "S 98%"}, {"frequency_cm-1": 350, "symmetry": "B3g", "relative_intensity": null, "raman_active": true, "kinetic_energy": "S 95%"}]}, "structure": {"cell": {"a": 3.896, "b": 13.742, "c": 16.3}, "sites": [["Tl", "4c", 0, 0.0697, 0.25], ["Er", "8f", 0, 0.1922, 0.5935], ["Cu", "4c", 0, 0.3527, 0.25], ["Cu", "8f", 0, 0.4172, 0.5376], ["S", "4c", 0, 0.7606, 0.25], ["S", "8f", 0, 0.1673, 0.0699], ["S", "8f", 0, 0.4386, 0.1143]], "relaxed_in": "r²SCAN", "starting_structure": "a calculated one from the Materials Project"}, "ground_state": {"method": "r²SCAN", "program": "our DFT code", "energy_above_hull_meV_per_atom": 0, "magnetic_order_without_4f_moments": "none"}, "notes_on_the_results": {"notes": ["The Born charges, as means over directions and each element's atoms, are 2.25 for Tl, 3.95 for Er, 0.71 for Cu and −2.45 for S. A line's dipole needn't follow from the mean Born charges, since their principal values run from 1.69 to 2.55 for Tl and from −3.81 to −1.89 for S."]}, "run_times": {"this_property": ["Our DFT code, r²SCAN DFPT Γ-point phonons, permittivity and Born charges with their ground state (22 atoms, 48 k-points, 384-point k-mesh for the field's response in a reduced basis): 32 min on 16 vCPUs (AMD EPYC)."]}}